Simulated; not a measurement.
{"formula": "KSbS2", "space_group": "C2/c", "property": "large polarons", "method": {"name": "r²SCAN+rVV10, by Fröhlich's model and Feynman's solution of it, from the band masses, the Born charges and the vibrations at Γ, with the response to a field in r²SCAN", "program": "dft", "known_error": "In our tests on six simple semiconductors and halides, the electrons' coupling lay within 20% of the value that follows from measurements in five (listed by Devreese, arXiv:cond-mat/0004497) and was half of it in CuCl (whose measured phonon we took from memory), and holes, edges of d or f bands and compounds of Pb, Bi or Po weren't tested."}, "notes": ["Spin–orbit coupling is left out. Where an edge is made of the levels of Sb, other than s levels, it can change that carrier's mass severalfold, and the other values change with the mass.", "Masses are in electron masses, at the polar phonons' energy from each band edge, and α is the Fröhlich coupling. The model leaves out short-range forces, which can trap a carrier whatever its α.", "Here k is in the reciprocal vectors of the cell that is given.", "The remaining notes are on the crystal's structure and ground state.", "The gap in r²SCAN+rVV10 is typically 20 to 30% too narrow, by our tests."], "caution": "Some of these results are doubtful; see the notes after them.", "values": {"electron_frohlich_coupling": 1.86, "electron_polaron_binding_meV": 53, "electron_polaron_mass_m_e": 0.75, "hole_frohlich_coupling": 2.22, "hole_polaron_binding_meV": 63, "hole_polaron_mass_m_e": 1.2, "mean_longitudinal_polar_phonon_meV": 28}, "structure": {"cell": {"a": 8.845, "b": 8.908, "c": 6.871, "beta": 122.15}, "sites": [["K", "4e", 0, 0.14, 0.25], ["Sb", "4e", 0, 0.5962, 0.25], ["S", "8f", 0.2037, 0.425, 0.2235]], "relaxed_in": "r²SCAN+rVV10", "starting_structure": "a calculated one from the Materials Project"}, "ground_state": {"method": "r²SCAN+rVV10", "program": "dft", "energy_above_hull_meV_per_atom": 0, "magnetic_order": "none"}, "notes_on_the_results": {"notes": ["ε∞ is 5.31 and ε₀ is 15.4, and 1/ε∞ − 1/ε₀, as a mean over directions, is 0.108. The longitudinal polar modes that screen most lie between 18 and 42 meV.", "Electrons, at a point near k = (0.03, 1, −0.25): the conductivity mass is 0.49, and α uses ⟨√m⟩² = 0.56. Summed over the polar modes, α is 1.86, and with a mean phonon of 28 meV the length √(ħ/2mω) is 15.6 Å. The polaron is bound by 53.1 meV, and its mass is 0.75. With the band's anisotropy, the coupling is taken to add to the polaron's mass as α = 2.21 would in a round band. By direction and band, the masses run from about 0.32 to 2.1 or more, so one mass stands for them only roughly.", "Holes, at the zone-boundary point k = (0, 1, 0): the conductivity mass is 0.76, and α uses ⟨√m⟩² = 0.81. Summed over the polar modes, α is 2.22, and with a mean phonon of 28 meV the length √(ħ/2mω) is 13.1 Å. The polaron is bound by 63.2 meV, and its mass is 1.2. By direction and band, the masses run from about 0.52 to 1.7 or more, so one mass stands for them only roughly."]}, "run_times": {"this_property": ["r²SCAN+rVV10 finite-difference Γ-point phonons with their ground state (8 atoms, 75 k-points): 37 s on 16 vCPUs (AMD EPYC).", "r²SCAN DFPT permittivity and Born charges with their ground state (8 atoms, 75 k-points, further k-points of its own for the field's response): 20 s on 16 vCPUs (AMD EPYC).", "r²SCAN+rVV10 single point with band energies, 2 runs (8 atoms, 36 k-points): 7 s (bands at 197 k-points) and 7 s (bands at 105 k-points) on 16 vCPUs (AMD EPYC).", "r²SCAN+rVV10 single point with band energies (8 atoms, 36 k-points, bands at 1 k-point): 8 s on 4 vCPUs (Intel Xeon).", "Together these used 19 vCPU-minutes."]}}